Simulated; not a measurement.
{"material": "amorphous B₀.₉Al₀.₁O₁.₅ on GaN", "family": "amorphous insulators on GaN and silicon carbide", "design": {"channel": "GaN", "host": "B", "guest": "Al", "share": 0.1, "nitrogen": 0}, "what": "one periodic stack of amorphous B₀.₉Al₀.₁O₁.₅ and GaN(0001), with two interfaces", "formula": "Al5Ga120B49H18N120O90", "method": "Quenched from the melt with the learned potential PET-MAD, and partly relaxed in r²SCAN with the channel's inner planes held. The barriers use this stack's line-up, HSE06 edges for the channel, and dielectric-dependent PBE0 edges for the vibrating glass. The channel is two mirrored halves, whose backs are capped with hydrogen and face each other across a gap.", "check_against_measurements": {"summary": "Barriers for holes were compared with 18 photoemission values from three groups, mostly of simple oxides on GaN. A change of insulator within one group's values was 0.63 eV off, against 1.03 eV for predicting no change, but among the metal oxides alone it was hardly better than predicting no change. Barriers for electrons failed the same check (1.6 eV off, no better than no change), and oxynitrides, the interface's own dipole and the other properties are unchecked.", "properties": {"barrier for holes": {"bar": "missed, with an error in a change of 0.63 eV, where 0.5 was allowed and predicting no change gives 1.03", "least_change_taken_as_resolved": "0.65 eV"}}, "failed": {"barrier for electrons": "an error in a change of 1.63 eV, against a bar of 0.50 and 1.60 for predicting no change"}}, "known_limit": "Against 12 measured cases on GaN and SiC, ten of this method's conduction edges were within about 0.8 eV, as often high as low. MgO's was about 3 eV too low, and that of an oxide of Al and Ti 1.5 eV too high. So a change in the barrier for electrons between insulators was no better than predicting none.", "caveats": ["By our own rule, a cell is partly crystallised if its cations' strongest Bragg peak is over half a perfect crystal's. Glassy ones have 0.15 to 0.4 of it, and some lie between.", "The hybrid's gaps of these glasses can miss those of real films by about 2 eV either way. Silica's is 9.9 eV against a measured 8.9 (Afanas'ev and Stesmans, 2000), and MgO's barriers on GaN are 2.3 eV for holes and 0.1 for electrons, against a measured 1.2 and 2.8 (Supardan and colleagues, 2019)."], "quench_ps": 13.8, "partly_crystallised": false, "strongest_bragg_peak_of_the_cations": 0.143, "barriers_ev": {"electrons": 5.822, "holes": 1.056}, "r2scan_gap_at_one_k_point_ev": 0.746, "largest_force_left_ev_angstrom": 0.194, "structure_from_learned_potential": {"lattice_angstrom": [[9.567, 5.524, 0.0], [-9.567, 5.524, 0.0], [0.0, 0.0, 49.33]], "sites_fractional": [["Ga", 0.9991, 0.4977, 0.567], ["Ga", 0.1683, 0.8329, 0.5686], ["Ga", 0.0024, 0.0003, 0.5659], ["Ga", 0.1612, 0.3256, 0.5683], ["Ga", 0.3316, 0.6738, 0.5697], ["Ga", 0.3356, 0.1726, 0.5664], ["Ga", 0.499, 0.5005, 0.5698], ["Ga", 0.6607, 0.8271, 0.5668], ["Ga", 0.4999, 0.0046, 0.5676], ["Ga", 0.6619, 0.3386, 0.5689], ["Ga", 0.8379, 0.6771, 0.569], ["Ga", 0.8344, 0.1729, 0.5705], ["N", 0.1646, 0.6646, 0.555], ["N", 0.3339, 0.0024, 0.5556], ["N", 0.1675, 0.1652, 0.5538], ["N", 0.3293, 0.5012, 0.5581], ["N", 0.499, 0.8375, 0.555], ["N", 0.5004, 0.3405, 0.5542], ["N", 0.6661, 0.6649, 0.5552], ["N", 0.8301, 0.0012, 0.5581], ["N", 0.6691, 0.172, 0.5567], ["N", 0.8321, 0.5047, 0.5572], ["N", 0.0048, 0.8358, 0.5546], ["N", 0.9977, 0.3292, 0.5548], ["Ga", 0.1668, 0.6664, 0.5159], ["Ga", 0.333, 0.9999, 0.516], ["Ga", 0.1674, 0.1669, 0.5151], ["Ga", 0.333, 0.5004, 0.5172], ["Ga", 0.499, 0.8335, 0.5158], ["Ga", 0.5005, 0.335, 0.5155], ["Ga", 0.6665, 0.6653, 0.516], ["Ga", 0.8326, 0.0008, 0.5165], ["Ga", 0.6675, 0.1677, 0.5165], ["Ga", 0.8328, 0.5008, 0.5167], ["Ga", 0.0009, 0.8329, 0.5156], ["Ga", 0.9997, 0.3323, 0.5158], ["N", 0.0, 0.5, 0.5031], ["N", 0.1667, 0.8333, 0.5031], ["N", 0.0, 0.0, 0.5031], ["N", 0.1667, 0.3333, 0.5031], ["N", 0.3333, 0.6667, 0.5031], ["N", 0.3333, 0.1667, 0.5031], ["N", 0.5, 0.5, 0.5031], ["N", 0.6667, 0.8333, 0.5031], ["N", 0.5, 0.0, 0.5031], ["N", 0.6667, 0.3333, 0.5031], ["N", 0.8333, 0.6667, 0.5031], ["N", 0.8333, 0.1667, 0.5031], ["Ga", 0.0, 0.5, 0.4635], ["Ga", 0.1667, 0.8333, 0.4635], ["Ga", 0.0, 0.0, 0.4635], ["Ga", 0.1667, 0.3333, 0.4635], ["Ga", 0.3333, 0.6667, 0.4635], ["Ga", 0.3333, 0.1667, 0.4635], ["Ga", 0.5, 0.5, 0.4635], ["Ga", 0.6667, 0.8333, 0.4635], ["Ga", 0.5, 0.0, 0.4635], ["Ga", 0.6667, 0.3333, 0.4635], ["Ga", 0.8333, 0.6667, 0.4635], ["Ga", 0.8333, 0.1667, 0.4635], ["N", 0.1667, 0.6667, 0.4505], ["N", 0.3333, 1.0, 0.4505], ["N", 0.1667, 0.1667, 0.4505], ["N", 0.3333, 0.5, 0.4505], ["N", 0.5, 0.8333, 0.4505], ["N", 0.5, 0.3333, 0.4505], ["N", 0.6667, 0.6667, 0.4505], ["N", 0.8333, 1.0, 0.4505], ["N", 0.6667, 0.1667, 0.4505], ["N", 0.8333, 0.5, 0.4505], ["N", 0.0, 0.8333, 0.4505], ["N", 1.0, 0.3333, 0.4505], ["Ga", 0.1667, 0.6667, 0.4108], ["Ga", 0.3333, 1.0, 0.4108], ["Ga", 0.1667, 0.1667, 0.4108], ["Ga", 0.3333, 0.5, 0.4108], ["Ga", 0.5, 0.8333, 0.4108], ["Ga", 0.5, 0.3333, 0.4108], ["Ga", 0.6667, 0.6667, 0.4108], ["Ga", 0.8333, 1.0, 0.4108], ["Ga", 0.6667, 0.1667, 0.4108], ["Ga", 0.8333, 0.5, 0.4108], ["Ga", 0.0, 0.8333, 0.4108], ["Ga", 1.0, 0.3333, 0.4108], ["N", 0.0, 0.5, 0.3978], ["N", 0.1667, 0.8333, 0.3978], ["N", 0.0, 0.0, 0.3978], ["N", 0.1667, 0.3333, 0.3978], ["N", 0.3333, 0.6667, 0.3978], ["N", 0.3333, 0.1667, 0.3978], ["N", 0.5, 0.5, 0.3978], ["N", 0.6667, 0.8333, 0.3978], ["N", 0.5, 0.0, 0.3978], ["N", 0.6667, 0.3333, 0.3978], ["N", 0.8333, 0.6667, 0.3978], ["N", 0.8333, 0.1667, 0.3978], ["Ga", 0.0, 0.5, 0.3582], ["Ga", 0.1667, 0.8333, 0.3582], ["Ga", 0.0, 0.0, 0.3582], ["Ga", 0.1667, 0.3333, 0.3582], ["Ga", 0.3333, 0.6667, 0.3582], ["Ga", 0.3333, 0.1667, 0.3582], ["Ga", 0.5, 0.5, 0.3582], ["Ga", 0.6667, 0.8333, 0.3582], ["Ga", 0.5, 0.0, 0.3582], ["Ga", 0.6667, 0.3333, 0.3582], ["Ga", 0.8333, 0.6667, 0.3582], ["Ga", 0.8333, 0.1667, 0.3582], ["N", 0.1667, 0.6667, 0.3452], ["N", 0.3333, 1.0, 0.3452], ["N", 0.1667, 0.1667, 0.3452], ["N", 0.3333, 0.5, 0.3452], ["N", 0.5, 0.8333, 0.3452], ["N", 0.5, 0.3333, 0.3452], ["N", 0.6667, 0.6667, 0.3452], ["N", 0.8333, 1.0, 0.3452], ["N", 0.6667, 0.1667, 0.3452], ["N", 0.8333, 0.5, 0.3452], ["N", 0.0, 0.8333, 0.3452], ["N", 1.0, 0.3333, 0.3452], ["H", 0.3333, 1.0, 0.3245], ["H", 0.1667, 0.1667, 0.3245], ["H", 0.3333, 0.5, 0.3245], ["H", 0.5, 0.8333, 0.3245], ["H", 0.6667, 0.6667, 0.3245], ["H", 0.6667, 0.1667, 0.3245], ["H", 0.8333, 0.5, 0.3245], ["H", 0.0, 0.8333, 0.3245], ["H", 1.0, 0.3333, 0.3245], ["Ga", 0.0009, 0.4994, 0.0036], ["Ga", 0.1567, 0.8236, 0.9995], ["Ga", 0.0021, 0.0007, 0.9984], ["Ga", 0.1682, 0.3364, 0.0016], ["Ga", 0.3279, 0.6632, 0.9998], ["Ga", 0.3291, 0.1691, 0.0016], ["Ga", 0.5009, 0.5057, 0.9997], ["Ga", 0.6696, 0.8312, 0.9989], ["Ga", 0.4966, 0.9964, 0.0055], ["Ga", 0.6665, 0.3344, 0.0057], ["Ga", 0.8288, 0.6702, 0.9988], ["Ga", 0.8398, 0.1775, 0.9988], ["N", 0.1657, 0.6667, 0.0155], ["N", 0.3284, 0.998, 0.0108], ["N", 0.164, 0.1658, 0.0141], ["N", 0.3351, 0.5039, 0.0141], ["N", 0.5001, 0.8319, 0.0119], ["N", 0.4996, 0.3336, 0.0133], ["N", 0.6634, 0.6653, 0.0144], ["N", 0.8345, 0.0063, 0.0108], ["N", 0.6646, 0.165, 0.0126], ["N", 0.8324, 0.5019, 0.0125], ["N", 0.9969, 0.8327, 0.0129], ["N", 0.0031, 0.3344, 0.0147], ["Ga", 0.1675, 0.6672, 0.0537], ["Ga", 0.3306, 0.999, 0.0529], ["Ga", 0.1648, 0.166, 0.0531], ["Ga", 0.3337, 0.5008, 0.0529], ["Ga", 0.5002, 0.8305, 0.0527], ["Ga", 0.4989, 0.3344, 0.0534], ["Ga", 0.6661, 0.6662, 0.0529], ["Ga", 0.8342, 0.0007, 0.0514], ["Ga", 0.6682, 0.1665, 0.0538], ["Ga", 0.8348, 0.5028, 0.0532], ["Ga", 0.9993, 0.8334, 0.0522], ["Ga", 0.0011, 0.3331, 0.0535], ["N", 0.0, 0.5, 0.0656], ["N", 0.1667, 0.8333, 0.0656], ["N", 0.0, 0.0, 0.0656], ["N", 0.1667, 0.3333, 0.0656], ["N", 0.3333, 0.6667, 0.0656], ["N", 0.3333, 0.1667, 0.0656], ["N", 0.5, 0.5, 0.0656], ["N", 0.6667, 0.8333, 0.0656], ["N", 0.5, 0.0, 0.0656], ["N", 0.6667, 0.3333, 0.0656], ["N", 0.8333, 0.6667, 0.0656], ["N", 0.8333, 0.1667, 0.0656], ["Ga", 0.0, 0.5, 0.1053], ["Ga", 0.1667, 0.8333, 0.1053], ["Ga", 0.0, 0.0, 0.1053], ["Ga", 0.1667, 0.3333, 0.1053], ["Ga", 0.3333, 0.6667, 0.1053], ["Ga", 0.3333, 0.1667, 0.1053], ["Ga", 0.5, 0.5, 0.1053], ["Ga", 0.6667, 0.8333, 0.1053], ["Ga", 0.5, 0.0, 0.1053], ["Ga", 0.6667, 0.3333, 0.1053], ["Ga", 0.8333, 0.6667, 0.1053], ["Ga", 0.8333, 0.1667, 0.1053], ["N", 0.1667, 0.6667, 0.1183], ["N", 0.3333, 1.0, 0.1183], ["N", 0.1667, 0.1667, 0.1183], ["N", 0.3333, 0.5, 0.1183], ["N", 0.5, 0.8333, 0.1183], ["N", 0.5, 0.3333, 0.1183], ["N", 0.6667, 0.6667, 0.1183], ["N", 0.8333, 1.0, 0.1183], ["N", 0.6667, 0.1667, 0.1183], ["N", 0.8333, 0.5, 0.1183], ["N", 0.0, 0.8333, 0.1183], ["N", 1.0, 0.3333, 0.1183], ["Ga", 0.1667, 0.6667, 0.1579], ["Ga", 0.3333, 1.0, 0.1579], ["Ga", 0.1667, 0.1667, 0.1579], ["Ga", 0.3333, 0.5, 0.1579], ["Ga", 0.5, 0.8333, 0.1579], ["Ga", 0.5, 0.3333, 0.1579], ["Ga", 0.6667, 0.6667, 0.1579], ["Ga", 0.8333, 1.0, 0.1579], ["Ga", 0.6667, 0.1667, 0.1579], ["Ga", 0.8333, 0.5, 0.1579], ["Ga", 0.0, 0.8333, 0.1579], ["Ga", 1.0, 0.3333, 0.1579], ["N", 0.0, 0.5, 0.1709], ["N", 0.1667, 0.8333, 0.1709], ["N", 0.0, 0.0, 0.1709], ["N", 0.1667, 0.3333, 0.1709], ["N", 0.3333, 0.6667, 0.1709], ["N", 0.3333, 0.1667, 0.1709], ["N", 0.5, 0.5, 0.1709], ["N", 0.6667, 0.8333, 0.1709], ["N", 0.5, 0.0, 0.1709], ["N", 0.6667, 0.3333, 0.1709], ["N", 0.8333, 0.6667, 0.1709], ["N", 0.8333, 0.1667, 0.1709], ["Ga", 0.0, 0.5, 0.2106], ["Ga", 0.1667, 0.8333, 0.2106], ["Ga", 0.0, 0.0, 0.2106], ["Ga", 0.1667, 0.3333, 0.2106], ["Ga", 0.3333, 0.6667, 0.2106], ["Ga", 0.3333, 0.1667, 0.2106], ["Ga", 0.5, 0.5, 0.2106], ["Ga", 0.6667, 0.8333, 0.2106], ["Ga", 0.5, 0.0, 0.2106], ["Ga", 0.6667, 0.3333, 0.2106], ["Ga", 0.8333, 0.6667, 0.2106], ["Ga", 0.8333, 0.1667, 0.2106], ["N", 0.1667, 0.6667, 0.2236], ["N", 0.3333, 1.0, 0.2236], ["N", 0.1667, 0.1667, 0.2236], ["N", 0.3333, 0.5, 0.2236], ["N", 0.5, 0.8333, 0.2236], ["N", 0.5, 0.3333, 0.2236], ["N", 0.6667, 0.6667, 0.2236], ["N", 0.8333, 1.0, 0.2236], ["N", 0.6667, 0.1667, 0.2236], ["N", 0.8333, 0.5, 0.2236], ["N", 0.0, 0.8333, 0.2236], ["N", 1.0, 0.3333, 0.2236], ["H", 0.3333, 1.0, 0.2442], ["H", 0.1667, 0.1667, 0.2442], ["H", 0.3333, 0.5, 0.2442], ["H", 0.5, 0.8333, 0.2442], ["H", 0.6667, 0.6667, 0.2442], ["H", 0.6667, 0.1667, 0.2442], ["H", 0.8333, 0.5, 0.2442], ["H", 0.0, 0.8333, 0.2442], ["H", 1.0, 0.3333, 0.2442], ["B", 0.736, 0.7387, 0.9506], ["O", 0.6611, 0.8097, 0.6938], ["O", 0.4215, 0.6888, 0.6878], ["O", 0.4533, 0.4596, 0.9641], ["O", 0.3604, 0.2052, 0.6028], ["B", 0.2422, 0.5598, 0.8639], ["O", 0.9188, 0.156, 0.6526], ["O", 0.5079, 0.0009, 0.606], ["O", 0.9025, 0.8984, 0.6921], ["O", 0.4696, 0.152, 0.6372], ["B", 0.2628, 0.6411, 0.7541], ["B", 0.5044, 0.2524, 0.7599], ["B", 0.7884, 0.3525, 0.663], ["O", 0.5515, 0.4616, 0.6827], ["O", 0.4548, 0.9857, 0.7491], ["O", 0.013, 0.9951, 0.6047], ["O", 0.989, 0.7204, 0.7683], ["O", 0.4565, 0.1605, 0.9351], ["B", 0.3246, 0.3473, 0.9622], ["O", 0.7026, 0.9861, 0.6334], ["B", 0.7231, 0.2109, 0.8349], ["O", 0.242, 0.2278, 0.8931], ["O", 0.8586, 0.7798, 0.8804], ["O", 0.6408, 0.2006, 0.9072], ["O", 0.1102, 0.2455, 0.6021], ["O", 0.0841, 0.1931, 0.6868], ["O", 0.1689, 0.4454, 0.7153], ["B", 0.3258, 0.1243, 0.9431], ["O", 0.1696, 0.8107, 0.605], ["O", 0.4998, 0.5229, 0.6077], ["Al", 0.8775, 0.5533, 0.7759], ["B", 0.074, 0.0494, 0.7359], ["O", 0.3585, 0.4728, 0.6669], ["O", 0.7867, 0.662, 0.9636], ["B", 0.3473, 0.0051, 0.7579], ["O", 0.6168, 0.3185, 0.6051], ["B", 0.8152, 0.1096, 0.6337], ["O", 0.0866, 0.2371, 0.8601], ["O", 0.632, 0.7152, 0.8645], ["O", 0.2795, 0.6629, 0.9643], ["O", 0.0125, 0.1287, 0.7408], ["B", 0.4087, 0.3942, 0.6787], ["O", 0.514, 0.5643, 0.7642], ["O", 0.1904, 0.6553, 0.7331], ["O", 0.6332, 0.1679, 0.813], ["B", 0.4841, 0.2349, 0.6139], ["Al", 0.4613, 0.5914, 0.8678], ["B", 0.4997, 0.5513, 0.7919], ["B", 0.4023, 0.9392, 0.6776], ["O", 0.3274, 0.259, 0.6855], ["O", 0.5756, 0.2718, 0.6993], ["O", 0.1773, 0.0925, 0.7167], ["B", 0.9066, 0.1358, 0.7284], ["O", 0.6723, 0.8029, 0.9634], ["B", 0.1534, 0.6517, 0.9618], ["O", 0.8925, 0.2502, 0.7332], ["O", 0.1225, 0.7547, 0.9647], ["B", 0.7221, 0.6118, 0.8155], ["O", 0.3734, 0.1383, 0.7614], ["O", 0.1998, 0.3387, 0.9652], ["B", 0.6268, 0.3951, 0.6853], ["O", 0.0353, 0.9365, 0.7517], ["B", 0.2745, 0.4626, 0.8176], ["O", 0.6555, 0.1827, 0.8598], ["B", 0.0823, 0.8499, 0.7606], ["B", 0.7553, 0.7214, 0.8611], ["O", 0.1386, 0.3894, 0.8135], ["B", 0.5345, 0.7828, 0.7034], ["B", 0.4719, 0.0369, 0.6304], ["O", 0.3282, 0.5549, 0.8404], ["O", 0.3378, 0.7287, 0.6063], ["O", 0.9035, 0.4326, 0.7598], ["O", 0.0681, 0.5625, 0.6921], ["Al", 0.1209, 0.7126, 0.6731], ["O", 0.8514, 0.7442, 0.6038], ["B", 0.1361, 0.5517, 0.7131], ["B", 0.3796, 0.3024, 0.8852], ["O", 0.3292, 0.3912, 0.7357], ["O", 0.6183, 0.2547, 0.77], ["O", 0.3728, 0.4546, 0.8021], ["B", 0.9128, 0.3608, 0.6195], ["B", 0.2212, 0.7369, 0.6182], ["O", 0.9037, 0.8701, 0.6451], ["B", 0.9448, 0.3776, 0.9515], ["O", 0.0283, 0.5089, 0.9653], ["O", 0.0529, 0.2494, 0.9075], ["B", 0.4249, 0.6137, 0.6661], ["O", 0.8421, 0.2129, 0.6114], ["B", 0.4517, 0.4418, 0.7496], ["O", 0.4421, 0.4304, 0.8749], ["B", 0.9514, 0.2836, 0.9063], ["B", 0.1968, 0.1833, 0.6963], ["B", 0.1257, 0.2372, 0.8854], ["O", 0.7928, 0.6726, 0.8387], ["O", 0.1812, 0.6831, 0.6426], ["O", 0.9558, 0.3794, 0.9248], ["O", 0.2209, 0.8942, 0.7636], ["B", 0.0912, 0.1351, 0.6163], ["O", 0.8512, 0.2678, 0.9668], ["B", 0.9223, 0.859, 0.6187], ["B", 0.6016, 0.1738, 0.6881], ["O", 0.8478, 0.2277, 0.8875], ["Al", 0.0309, 0.3391, 0.8421], ["O", 0.3347, 0.6202, 0.8842], ["O", 0.1043, 0.4939, 0.8624], ["O", 0.3717, 0.7566, 0.7655], ["O", 0.2409, 0.5119, 0.7608], ["Al", 0.5259, 0.8583, 0.6248], ["O", 0.4442, 0.9309, 0.6492], ["O", 0.7598, 0.5343, 0.8], ["O", 0.792, 0.2, 0.777], ["O", 0.9955, 0.4624, 0.6028], ["O", 0.8082, 0.0299, 0.7128], ["O", 0.7153, 0.2153, 0.6715], ["O", 0.0011, 0.769, 0.6741], ["B", 0.8642, 0.2961, 0.7567], ["O", 0.7504, 0.4469, 0.6716], ["O", 0.2094, 0.0098, 0.9364], ["O", 0.4956, 0.6862, 0.6424], ["B", 0.8619, 0.8073, 0.9071], ["O", 0.9924, 0.8964, 0.9173], ["O", 0.7456, 0.748, 0.923], ["O", 0.8916, 0.3933, 0.6447], ["O", 0.5925, 0.7717, 0.6024], ["B", 0.5305, 0.6463, 0.6168], ["B", 0.7938, 0.9157, 0.6995], ["O", 0.861, 0.2773, 0.8324], ["O", 0.2765, 0.8566, 0.6861], ["O", 0.0121, 0.9843, 0.9624], ["B", 0.4455, 0.859, 0.7466], ["B", 0.0411, 0.1652, 0.6607], ["O", 0.3208, 0.2107, 0.9644], ["B", 0.2406, 0.4445, 0.7375], ["O", 0.517, 0.835, 0.7267], ["O", 0.5256, 0.3741, 0.7489], ["B", 0.7156, 0.2075, 0.8844], ["B", 0.6782, 0.2019, 0.7871], ["O", 0.6086, 0.6262, 0.809], ["O", 0.1222, 0.1409, 0.6429], ["B", 0.5171, 0.1998, 0.9093], ["B", 0.0663, 0.9627, 0.9394], ["O", 0.4619, 0.2416, 0.8901], ["B", 0.9352, 0.8388, 0.6705], ["O", 0.5094, 0.0374, 0.6926]]}, "structure_after_r2scan": {"lattice_angstrom": [[9.567, 5.524, 0.0], [-9.567, 5.524, 0.0], [0.0, 0.0, 49.33]], "sites_fractional": [["Ga", 0.9979, 0.4959, 0.5674], ["Ga", 0.1681, 0.831, 0.569], ["Ga", 0.0031, 0.999, 0.5667], ["Ga", 0.1617, 0.3245, 0.5685], ["Ga", 0.3313, 0.6722, 0.5698], ["Ga", 0.3356, 0.1703, 0.5668], ["Ga", 0.4993, 0.4992, 0.5697], ["Ga", 0.6605, 0.8254, 0.567], ["Ga", 0.5002, 0.0032, 0.568], ["Ga", 0.6618, 0.3369, 0.5692], ["Ga", 0.8381, 0.6765, 0.5695], ["Ga", 0.8347, 0.1715, 0.571], ["N", 0.1638, 0.6625, 0.5551], ["N", 0.3339, 0.0003, 0.5557], ["N", 0.1678, 0.1636, 0.5539], ["N", 0.3296, 0.5002, 0.558], ["N", 0.4989, 0.8362, 0.555], ["N", 0.5, 0.3386, 0.5542], ["N", 0.6668, 0.6639, 0.5552], ["N", 0.8307, 0.9997, 0.5582], ["N", 0.6695, 0.1707, 0.5567], ["N", 0.8317, 0.5039, 0.5572], ["N", 0.0053, 0.8351, 0.5547], ["N", 0.9979, 0.3278, 0.555], ["Ga", 0.1666, 0.6662, 0.5162], ["Ga", 0.333, 0.9996, 0.5162], ["Ga", 0.1673, 0.1666, 0.5153], ["Ga", 0.3329, 0.5002, 0.5173], ["Ga", 0.499, 0.8336, 0.516], ["Ga", 0.5004, 0.3348, 0.5157], ["Ga", 0.6667, 0.6653, 0.5161], ["Ga", 0.8328, 0.0008, 0.5169], ["Ga", 0.6675, 0.1675, 0.5168], ["Ga", 0.8326, 0.5009, 0.517], ["Ga", 0.001, 0.833, 0.5159], ["Ga", 0.9997, 0.3322, 0.516], ["N", 0.0, 0.5, 0.5031], ["N", 0.1667, 0.8333, 0.5031], ["N", 0.0, 0.0, 0.5031], ["N", 0.1667, 0.3333, 0.5031], ["N", 0.3333, 0.6667, 0.5031], ["N", 0.3333, 0.1667, 0.5031], ["N", 0.5, 0.5, 0.5031], ["N", 0.6667, 0.8333, 0.5031], ["N", 0.5, 0.0, 0.5031], ["N", 0.6667, 0.3333, 0.5031], ["N", 0.8333, 0.6667, 0.5031], ["N", 0.8333, 0.1667, 0.5031], ["Ga", 0.0, 0.5, 0.4635], ["Ga", 0.1667, 0.8333, 0.4635], ["Ga", 0.0, 0.0, 0.4635], ["Ga", 0.1667, 0.3333, 0.4635], ["Ga", 0.3333, 0.6667, 0.4635], ["Ga", 0.3333, 0.1667, 0.4635], ["Ga", 0.5, 0.5, 0.4635], ["Ga", 0.6667, 0.8333, 0.4635], ["Ga", 0.5, 0.0, 0.4635], ["Ga", 0.6667, 0.3333, 0.4635], ["Ga", 0.8333, 0.6667, 0.4635], ["Ga", 0.8333, 0.1667, 0.4635], ["N", 0.1667, 0.6667, 0.4505], ["N", 0.3333, 1.0, 0.4505], ["N", 0.1667, 0.1667, 0.4505], ["N", 0.3333, 0.5, 0.4505], ["N", 0.5, 0.8333, 0.4505], ["N", 0.5, 0.3333, 0.4505], ["N", 0.6667, 0.6667, 0.4505], ["N", 0.8333, 1.0, 0.4505], ["N", 0.6667, 0.1667, 0.4505], ["N", 0.8333, 0.5, 0.4505], ["N", 0.0, 0.8333, 0.4505], ["N", 1.0, 0.3333, 0.4505], ["Ga", 0.1667, 0.6667, 0.4108], ["Ga", 0.3333, 1.0, 0.4108], ["Ga", 0.1667, 0.1667, 0.4108], ["Ga", 0.3333, 0.5, 0.4108], ["Ga", 0.5, 0.8333, 0.4108], ["Ga", 0.5, 0.3333, 0.4108], ["Ga", 0.6667, 0.6667, 0.4108], ["Ga", 0.8333, 1.0, 0.4108], ["Ga", 0.6667, 0.1667, 0.4108], ["Ga", 0.8333, 0.5, 0.4108], ["Ga", 0.0, 0.8333, 0.4108], ["Ga", 1.0, 0.3333, 0.4108], ["N", 0.0, 0.5, 0.3978], ["N", 0.1667, 0.8333, 0.3978], ["N", 0.0, 0.0, 0.3978], ["N", 0.1667, 0.3333, 0.3978], ["N", 0.3333, 0.6667, 0.3978], ["N", 0.3333, 0.1667, 0.3978], ["N", 0.5, 0.5, 0.3978], ["N", 0.6667, 0.8333, 0.3978], ["N", 0.5, 0.0, 0.3978], ["N", 0.6667, 0.3333, 0.3978], ["N", 0.8333, 0.6667, 0.3978], ["N", 0.8333, 0.1667, 0.3978], ["Ga", 0.0, 0.5, 0.3582], ["Ga", 0.1667, 0.8333, 0.3582], ["Ga", 0.0, 0.0, 0.3582], ["Ga", 0.1667, 0.3333, 0.3582], ["Ga", 0.3333, 0.6667, 0.3582], ["Ga", 0.3333, 0.1667, 0.3582], ["Ga", 0.5, 0.5, 0.3582], ["Ga", 0.6667, 0.8333, 0.3582], ["Ga", 0.5, 0.0, 0.3582], ["Ga", 0.6667, 0.3333, 0.3582], ["Ga", 0.8333, 0.6667, 0.3582], ["Ga", 0.8333, 0.1667, 0.3582], ["N", 0.1667, 0.6667, 0.3452], ["N", 0.3333, 1.0, 0.3452], ["N", 0.1667, 0.1667, 0.3452], ["N", 0.3333, 0.5, 0.3452], ["N", 0.5, 0.8333, 0.3452], ["N", 0.5, 0.3333, 0.3452], ["N", 0.6667, 0.6667, 0.3452], ["N", 0.8333, 1.0, 0.3452], ["N", 0.6667, 0.1667, 0.3452], ["N", 0.8333, 0.5, 0.3452], ["N", 0.0, 0.8333, 0.3452], ["N", 1.0, 0.3333, 0.3452], ["H", 0.3333, 1.0, 0.3245], ["H", 0.1667, 0.1667, 0.3245], ["H", 0.3333, 0.5, 0.3245], ["H", 0.5, 0.8333, 0.3245], ["H", 0.6667, 0.6667, 0.3245], ["H", 0.6667, 0.1667, 0.3245], ["H", 0.8333, 0.5, 0.3245], ["H", 0.0, 0.8333, 0.3245], ["H", 1.0, 0.3333, 0.3245], ["Ga", 0.0011, 0.499, 0.0024], ["Ga", 0.1576, 0.8235, 0.9988], ["Ga", 0.0036, 0.0012, 0.9985], ["Ga", 0.171, 0.3377, 0.0014], ["Ga", 0.3289, 0.6637, 0.9992], ["Ga", 0.3307, 0.1711, 0.9998], ["Ga", 0.5029, 0.508, 0.9993], ["Ga", 0.6712, 0.8326, 0.9984], ["Ga", 0.4976, 0.998, 0.0043], ["Ga", 0.6673, 0.3347, 0.0047], ["Ga", 0.8307, 0.6718, 0.9981], ["Ga", 0.8414, 0.1763, 0.9987], ["N", 0.1661, 0.666, 0.0151], ["N", 0.3295, 0.9997, 0.0104], ["N", 0.1668, 0.1668, 0.0138], ["N", 0.3371, 0.5057, 0.0141], ["N", 0.5009, 0.8331, 0.0115], ["N", 0.5007, 0.3345, 0.0129], ["N", 0.6655, 0.6667, 0.0141], ["N", 0.8359, 0.0061, 0.0113], ["N", 0.6661, 0.1657, 0.0125], ["N", 0.8334, 0.5024, 0.0121], ["N", 0.9989, 0.8329, 0.0129], ["N", 0.0048, 0.3355, 0.0145], ["Ga", 0.1673, 0.6669, 0.0533], ["Ga", 0.3306, 0.9994, 0.0523], ["Ga", 0.1655, 0.1661, 0.0527], ["Ga", 0.3339, 0.5011, 0.0527], ["Ga", 0.5002, 0.8307, 0.0523], ["Ga", 0.4989, 0.3343, 0.0528], ["Ga", 0.6663, 0.6663, 0.0526], ["Ga", 0.8343, 0.0007, 0.0514], ["Ga", 0.668, 0.1665, 0.0534], ["Ga", 0.8349, 0.5029, 0.0527], ["Ga", 0.9995, 0.8333, 0.052], ["Ga", 0.0015, 0.3336, 0.0532], ["N", 0.0, 0.5, 0.0656], ["N", 0.1667, 0.8333, 0.0656], ["N", 0.0, 0.0, 0.0656], ["N", 0.1667, 0.3333, 0.0656], ["N", 0.3333, 0.6667, 0.0656], ["N", 0.3333, 0.1667, 0.0656], ["N", 0.5, 0.5, 0.0656], ["N", 0.6667, 0.8333, 0.0656], ["N", 0.5, 0.0, 0.0656], ["N", 0.6667, 0.3333, 0.0656], ["N", 0.8333, 0.6667, 0.0656], ["N", 0.8333, 0.1667, 0.0656], ["Ga", 0.0, 0.5, 0.1053], ["Ga", 0.1667, 0.8333, 0.1053], ["Ga", 0.0, 0.0, 0.1053], ["Ga", 0.1667, 0.3333, 0.1053], ["Ga", 0.3333, 0.6667, 0.1053], ["Ga", 0.3333, 0.1667, 0.1053], ["Ga", 0.5, 0.5, 0.1053], ["Ga", 0.6667, 0.8333, 0.1053], ["Ga", 0.5, 0.0, 0.1053], ["Ga", 0.6667, 0.3333, 0.1053], ["Ga", 0.8333, 0.6667, 0.1053], ["Ga", 0.8333, 0.1667, 0.1053], ["N", 0.1667, 0.6667, 0.1183], ["N", 0.3333, 1.0, 0.1183], ["N", 0.1667, 0.1667, 0.1183], ["N", 0.3333, 0.5, 0.1183], ["N", 0.5, 0.8333, 0.1183], ["N", 0.5, 0.3333, 0.1183], ["N", 0.6667, 0.6667, 0.1183], ["N", 0.8333, 1.0, 0.1183], ["N", 0.6667, 0.1667, 0.1183], ["N", 0.8333, 0.5, 0.1183], ["N", 0.0, 0.8333, 0.1183], ["N", 1.0, 0.3333, 0.1183], ["Ga", 0.1667, 0.6667, 0.1579], ["Ga", 0.3333, 1.0, 0.1579], ["Ga", 0.1667, 0.1667, 0.1579], ["Ga", 0.3333, 0.5, 0.1579], ["Ga", 0.5, 0.8333, 0.1579], ["Ga", 0.5, 0.3333, 0.1579], ["Ga", 0.6667, 0.6667, 0.1579], ["Ga", 0.8333, 1.0, 0.1579], ["Ga", 0.6667, 0.1667, 0.1579], ["Ga", 0.8333, 0.5, 0.1579], ["Ga", 0.0, 0.8333, 0.1579], ["Ga", 1.0, 0.3333, 0.1579], ["N", 0.0, 0.5, 0.1709], ["N", 0.1667, 0.8333, 0.1709], ["N", 0.0, 0.0, 0.1709], ["N", 0.1667, 0.3333, 0.1709], ["N", 0.3333, 0.6667, 0.1709], ["N", 0.3333, 0.1667, 0.1709], ["N", 0.5, 0.5, 0.1709], ["N", 0.6667, 0.8333, 0.1709], ["N", 0.5, 0.0, 0.1709], ["N", 0.6667, 0.3333, 0.1709], ["N", 0.8333, 0.6667, 0.1709], ["N", 0.8333, 0.1667, 0.1709], ["Ga", 0.0, 0.5, 0.2106], ["Ga", 0.1667, 0.8333, 0.2106], ["Ga", 0.0, 0.0, 0.2106], ["Ga", 0.1667, 0.3333, 0.2106], ["Ga", 0.3333, 0.6667, 0.2106], ["Ga", 0.3333, 0.1667, 0.2106], ["Ga", 0.5, 0.5, 0.2106], ["Ga", 0.6667, 0.8333, 0.2106], ["Ga", 0.5, 0.0, 0.2106], ["Ga", 0.6667, 0.3333, 0.2106], ["Ga", 0.8333, 0.6667, 0.2106], ["Ga", 0.8333, 0.1667, 0.2106], ["N", 0.1667, 0.6667, 0.2236], ["N", 0.3333, 1.0, 0.2236], ["N", 0.1667, 0.1667, 0.2236], ["N", 0.3333, 0.5, 0.2236], ["N", 0.5, 0.8333, 0.2236], ["N", 0.5, 0.3333, 0.2236], ["N", 0.6667, 0.6667, 0.2236], ["N", 0.8333, 1.0, 0.2236], ["N", 0.6667, 0.1667, 0.2236], ["N", 0.8333, 0.5, 0.2236], ["N", 0.0, 0.8333, 0.2236], ["N", 1.0, 0.3333, 0.2236], ["H", 0.3333, 1.0, 0.2442], ["H", 0.1667, 0.1667, 0.2442], ["H", 0.3333, 0.5, 0.2442], ["H", 0.5, 0.8333, 0.2442], ["H", 0.6667, 0.6667, 0.2442], ["H", 0.6667, 0.1667, 0.2442], ["H", 0.8333, 0.5, 0.2442], ["H", 0.0, 0.8333, 0.2442], ["H", 1.0, 0.3333, 0.2442], ["B", 0.7456, 0.7498, 0.95], ["O", 0.6662, 0.7851, 0.6983], ["O", 0.4323, 0.6856, 0.6881], ["O", 0.4581, 0.4696, 0.9636], ["O", 0.3602, 0.195, 0.6031], ["B", 0.247, 0.5021, 0.8657], ["O", 0.9204, 0.1407, 0.6513], ["O", 0.5057, 0.9952, 0.6061], ["O", 0.9068, 0.8819, 0.6929], ["O", 0.4732, 0.1473, 0.6378], ["B", 0.2639, 0.6193, 0.7563], ["B", 0.4944, 0.2212, 0.7682], ["B", 0.7931, 0.337, 0.6653], ["O", 0.5559, 0.4431, 0.6868], ["O", 0.4435, 0.965, 0.7487], ["O", 0.0206, 0.9948, 0.6052], ["O", 0.9654, 0.7015, 0.7584], ["O", 0.4608, 0.138, 0.9377], ["B", 0.3311, 0.3542, 0.9612], ["O", 0.7007, 0.9759, 0.6323], ["B", 0.7536, 0.1544, 0.8433], ["O", 0.3, 0.2173, 0.9049], ["O", 0.8764, 0.8116, 0.8796], ["O", 0.6534, 0.1477, 0.9154], ["O", 0.1132, 0.2437, 0.602], ["O", 0.079, 0.1795, 0.687], ["O", 0.1906, 0.4266, 0.7175], ["B", 0.3323, 0.1237, 0.9422], ["O", 0.1649, 0.8031, 0.6052], ["O", 0.501, 0.5163, 0.6074], ["Al", 0.8532, 0.5458, 0.7716], ["B", 0.0713, 0.0525, 0.7387], ["O", 0.3769, 0.4684, 0.6679], ["O", 0.7929, 0.6696, 0.9629], ["B", 0.333, 0.9827, 0.7565], ["O", 0.6162, 0.3134, 0.6051], ["B", 0.8148, 0.0986, 0.6334], ["O", 0.1379, 0.1927, 0.869], ["O", 0.6369, 0.6981, 0.8676], ["O", 0.279, 0.6586, 0.9638], ["O", 0.0141, 0.1364, 0.7435], ["B", 0.4151, 0.3842, 0.6815], ["O", 0.5371, 0.5547, 0.766], ["O", 0.1891, 0.6253, 0.7348], ["O", 0.6651, 0.1477, 0.823], ["B", 0.4847, 0.2283, 0.6145], ["Al", 0.4729, 0.5597, 0.8697], ["B", 0.5186, 0.5403, 0.7937], ["B", 0.4055, 0.9214, 0.6784], ["O", 0.3243, 0.25, 0.6873], ["O", 0.5731, 0.2447, 0.7005], ["O", 0.1728, 0.0914, 0.7193], ["B", 0.8973, 0.1223, 0.7314], ["O", 0.6765, 0.8087, 0.9629], ["B", 0.1526, 0.6465, 0.9611], ["O", 0.8623, 0.2239, 0.735], ["O", 0.1182, 0.7465, 0.9649], ["B", 0.7375, 0.6207, 0.8171], ["O", 0.3621, 0.1141, 0.7629], ["O", 0.2048, 0.341, 0.9654], ["B", 0.628, 0.373, 0.6883], ["O", 0.0247, 0.9346, 0.7533], ["B", 0.2951, 0.4076, 0.8204], ["O", 0.6888, 0.1311, 0.8687], ["B", 0.0651, 0.836, 0.756], ["B", 0.7684, 0.7303, 0.8621], ["O", 0.1645, 0.3058, 0.8185], ["B", 0.5396, 0.7665, 0.7062], ["B", 0.4713, 0.0302, 0.6309], ["O", 0.3393, 0.5055, 0.8424], ["O", 0.334, 0.723, 0.6063], ["O", 0.8511, 0.4067, 0.7572], ["O", 0.0877, 0.5387, 0.6921], ["Al", 0.124, 0.6914, 0.6751], ["O", 0.8528, 0.7466, 0.6039], ["B", 0.149, 0.5267, 0.7142], ["B", 0.4293, 0.2898, 0.8911], ["O", 0.3485, 0.3746, 0.7396], ["O", 0.579, 0.205, 0.7854], ["O", 0.3967, 0.4267, 0.8022], ["B", 0.9094, 0.3523, 0.6203], ["B", 0.2165, 0.7292, 0.6186], ["O", 0.9315, 0.8655, 0.6463], ["B", 0.9584, 0.3673, 0.9514], ["O", 0.0272, 0.5037, 0.964], ["O", 0.0922, 0.2177, 0.9152], ["B", 0.4353, 0.6078, 0.667], ["O", 0.8409, 0.2053, 0.6115], ["B", 0.469, 0.4234, 0.7541], ["O", 0.4709, 0.4067, 0.8776], ["B", 0.9821, 0.2401, 0.9131], ["B", 0.193, 0.1769, 0.698], ["B", 0.1727, 0.2067, 0.8948], ["O", 0.8117, 0.6875, 0.8397], ["O", 0.1752, 0.6719, 0.6426], ["O", 0.9974, 0.3585, 0.9266], ["O", 0.2024, 0.8707, 0.757], ["B", 0.0987, 0.1357, 0.6167], ["O", 0.855, 0.2635, 0.9665], ["B", 0.934, 0.8569, 0.6196], ["B", 0.6078, 0.1521, 0.6896], ["O", 0.8619, 0.1535, 0.9002], ["Al", 0.0584, 0.2619, 0.8472], ["O", 0.3367, 0.572, 0.886], ["O", 0.1097, 0.4234, 0.8639], ["O", 0.3655, 0.7405, 0.7674], ["O", 0.2529, 0.4943, 0.7635], ["Al", 0.5217, 0.8494, 0.6249], ["O", 0.441, 0.9214, 0.6489], ["O", 0.7775, 0.5475, 0.8011], ["O", 0.7854, 0.1937, 0.7805], ["O", 0.9843, 0.4551, 0.603], ["O", 0.8118, 0.0091, 0.7156], ["O", 0.7236, 0.1991, 0.6732], ["O", 0.9995, 0.7421, 0.6766], ["B", 0.8336, 0.2766, 0.7576], ["O", 0.7526, 0.4278, 0.6746], ["O", 0.2135, 0.0011, 0.9418], ["O", 0.4958, 0.6785, 0.6422], ["B", 0.8788, 0.8288, 0.9066], ["O", 0.0105, 0.9115, 0.9173], ["O", 0.7629, 0.7673, 0.9227], ["O", 0.8929, 0.3814, 0.6459], ["O", 0.5853, 0.7624, 0.6017], ["B", 0.5293, 0.6391, 0.6168], ["B", 0.7991, 0.8948, 0.7027], ["O", 0.884, 0.1825, 0.8398], ["O", 0.28, 0.8385, 0.6869], ["O", 0.008, 0.9857, 0.9626], ["B", 0.4392, 0.8403, 0.7481], ["B", 0.0438, 0.1565, 0.6608], ["O", 0.3345, 0.2218, 0.9626], ["B", 0.2583, 0.4266, 0.7406], ["O", 0.5145, 0.8139, 0.7292], ["O", 0.5389, 0.351, 0.7572], ["B", 0.736, 0.1464, 0.8942], ["B", 0.6793, 0.1827, 0.7964], ["O", 0.6176, 0.6258, 0.8116], ["O", 0.1332, 0.1447, 0.643], ["B", 0.5441, 0.1723, 0.9144], ["B", 0.0728, 0.9659, 0.941], ["O", 0.5209, 0.2387, 0.894], ["B", 0.9445, 0.822, 0.6724], ["O", 0.519, 0.0133, 0.6927]]}, "definitions": "The barrier for holes is the channel's valence edge less the insulator's, and that for electrons is the insulator's conduction edge less the channel's. By our own rule, the glass's valence edge passes over one filled level for every 20 anions, which in oxides usually puts it 0.2 to 0.7 eV under the highest, and with nitrogen can put it further. Its conduction edge passes over up to as many empty levels that are spread over fewer than ten atoms.", "run_times": ["r²SCAN and HSE06 on the channel's crystal (4 atoms): 11 s on 16 vCPUs (Intel Xeon).", "melt, quench and vibrations of the glass with PET-MAD, 6 runs (130 atoms): 1,109 to 1,446 s each on 4 vCPUs (Intel Xeon).", "r²SCAN relaxation of the glass in the DFT code, 6 runs (130 atoms): 233 to 2,054 s each on 16 vCPUs (AMD EPYC, Intel Xeon).", "levels of the glass in the DFT code, once with HSE06 and twice with dielectric-dependent PBE0, 6 runs (130 atoms): 219 to 491 s each on 16 vCPUs (AMD EPYC, Intel Xeon).", "melt and quench of the insulator on the channel with PET-MAD, 10 runs (312 atoms): 890 to 2,368 s each on 16 vCPUs (AMD EPYC, Intel Xeon).", "r²SCAN relaxation of the stack in the DFT code, 10 runs (402 atoms): 534 to 1,299 s each on 16 vCPUs (AMD EPYC, Intel Xeon)."]}